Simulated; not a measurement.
{"formula": "Ca3Sn2O7", "space_group": "Cmc2_1", "property": "surface energy and band edges", "of": {"face": "(0 0 1)", "terminations": ["2 O, with Ca at 0.84 Å beneath it as cut", "2 O, with 2 Ca at 0.82 Å beneath it as cut"]}, "method": {"name": "r²SCAN on a slab", "program": "dft"}, "notes": ["The cut breaks 12.8 Ca–O (2.38 to 2.63 Å) and 7.3 Sn–O (2.06 to 2.09 Å) bonds per nm², for the two new faces together.", "The slab's two sides differ, so its energy and stress are their means, and any pair of numbers is in the order of the terminations.", "The slab is bare and stoichiometric. A learned potential (PET-OMat) chose its cut.", "The values leave out spin–orbit coupling.", "The remaining notes are on the crystal's structure and ground state.", "The gap in r²SCAN is typically 20 to 30% too narrow, by our tests."], "caution": "Some of these results are doubtful; see the notes after them.", "values": {"mean_surface_energy_J_per_m2": null, "ionisation_energy_eV": null, "electron_affinity_eV": null}, "structure": {"cell": {"a": 19.661, "b": 5.561, "c": 5.72}, "sites": [["Ca", "4a", 0, 0.2362, 0], ["Ca", "8b", 0.1916, 0.2416, 0.1119], ["Sn", "8b", 0.1003, 0.2512, 0.555], ["O", "4a", 0, 0.3542, 0.5934], ["O", "8b", 0.0783, 0.0521, 0.255], ["O", "8b", 0.1212, 0.4483, 0.8524], ["O", "8b", 0.2003, 0.16, 0.5185]], "relaxed_in": "r²SCAN", "starting_structure": "a calculated one from the Materials Project", "slab": {"atoms": 72, "thickness_A": 17.2, "surface_cell": {"a": 5.56, "b": 10.22, "gamma": 105.8}}}, "ground_state": {"method": "r²SCAN", "program": "dft", "energy_above_hull_meV_per_atom": 25, "magnetic_order": "none"}, "notes_on_the_results": {"notes": ["As cut, the slab has an electric field inside, from a polar cut or from charge that passes between its sides, and it wasn't relaxed. Another termination of this face needn't have one. Such a field tilts a slab's levels, and makes its energy depend on its thickness. So its figures are unreliable, and none is given as a value.", "The remaining notes are on the crystal's structure and ground state.", "Learned potentials relaxed some other structures of this formula and put them higher, and DFT didn't calculate them, so one may still be lower."], "on_the_method": {"known_error": "None applies, since it gives no value."}}, "run_times": {"this_property": ["The learned potential PET-OMat, first guess at the structure, which DFT may not use (24 atoms): 18 s on 4 vCPUs (AMD EPYC).", "The learned potential PET-OMat, screening and relaxations of candidate slabs, 5 runs: from 1.9 min (at most 200 atoms, 1 face) to 7.0 min (at most 128 atoms, 12 faces) on 16 vCPUs, summing to 18 min.", "r²SCAN relaxation in a fixed cell, 2 runs (48 atoms, cell with vacuum): 33 s (9 k-points, 4 steps) and 55 s (6 k-points, 6 steps) on 4 vCPUs.", "r²SCAN single point, 6 runs: from 18 s (24 atoms, 48 k-points) to 1.9 min (48 atoms, 8 k-points, cell with vacuum) on 4 vCPUs, summing to 5.8 min.", "r²SCAN relaxation in a fixed cell, 4 runs (cell with vacuum): from 20 s (72 atoms, 9 k-points, 2 steps) to 61 s (144 atoms, 3 k-points, 5 steps) on 16 vCPUs (AMD EPYC), summing to 2.5 min.", "r²SCAN single point, 9 runs: from 13 s (48 atoms, 6 k-points, cell with vacuum) to 3.6 min (72 atoms, 60 k-points, cell with vacuum) on 16 vCPUs (AMD EPYC), summing to 9.6 min.", "r²SCAN single point (48 atoms, 9 k-points, cell with vacuum): 37 s on 4 vCPUs (AMD EPYC).", "r²SCAN single point with band energies, 3 runs (cell with vacuum): from 83 s (72 atoms, 16 k-points, bands at 28 k-points) to 5.3 min (144 atoms, 8 k-points, bands at 13 k-points) on 16 vCPUs (AMD EPYC), summing to 8.1 min.", "r²SCAN single point with band energies (24 atoms, 36 k-points, bands at 1 k-point): 20 s on 4 vCPUs (AMD EPYC).", "HSE06 single point with band energies (24 atoms, 36 k-points, bands at 3 k-points): 45 s on 16 vCPUs (AMD EPYC).", "HSE06 single point, 3 runs (cell with vacuum): from 65 s (48 atoms, 9 k-points) to 3.6 min (96 atoms, 3 k-points) on 16 vCPUs (AMD EPYC), summing to 6.2 min.", "Together these used 13 vCPU-hours.", "These runs were for 4 cuts of its faces together."]}}